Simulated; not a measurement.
{"formula": "Li2Tl2PuS4", "space_group": "C2/m", "property": "relaxed structure and formation energy", "method": {"name": "r²SCAN", "program": "dft", "known_error": "On compounds of Pa to Cm in our tests, with or without rVV10, it missed over 50 measured formation enthalpies by 0.07 to 0.08 eV per atom and 147 volumes by 2.2% on average."}, "notes": ["A learned potential took the relaxation's first steps, and DFT finished it. No distortion of lower symmetry was looked for, except any that an order of spins or orbitals brings, so the crystal may be unstable against one.", "The values with spin–orbit coupling rest on a further run, with no atom moved and the spins started along c. All the others leave it out. With Pa to Cm we haven't tested the coupling's effect on the formation energy against measurement, and it can differ much between functionals and between programs.", "The hull is built from a list of measured and predicted phases of these elements, in the same method. Most of those were relaxed by a learned potential and then loosely by DFT, which in a few left the potential's cell as it was.", "In our tests the cohesive energies of Th to Cm missed by up to 1 eV per atom.", "Without spin–orbit coupling, which lowers free atoms of Tl, Pb, Bi and Po, the cohesive energy is too high.", "The density takes Pu's mass number as 244.", "A label such as S1 counts that element's sites, in the structure's order.", "Our list of phases has no other structure of this formula, so none was compared.", "A partly filled 5f shell has several states in r²SCAN, and a calculation can end in one that is up to 0.1 eV per atom above the lowest, with another gap and another ranking of the magnetic orders.", "The moments on plutonium are the spins alone, without the orbital moment, which opposes the spin and is usually as large or larger. The real moments on plutonium, and their order, may be quite different, or they may vanish. With five 5f electrons plutonium's real moment is about 1 μB at most, and with six it is zero, so a larger spin here doesn't mean a larger real moment.", "Plutonium has no stable isotope, so this crystal is radioactive.", "With spin–orbit coupling a gap in r²SCAN is usually too narrow, so it needn't be nearer the real one than the gap without.", "r²SCAN can choose the wrong magnetic order, or give one to a crystal that really has none."], "values": {"formation_energy_eV_per_atom": -1.264, "energy_above_hull_meV_per_atom": 27, "cohesive_energy_eV_per_atom": 3.75, "band_gap_eV": 0.4, "gap_is_direct": false, "least_direct_gap_eV": 0.78, "density_g_per_cm3": 6.3, "volume_Å3_per_atom": 23.28, "magnetic_order": "ferromagnetic", "kind_of_order_is_decided_in_this_method": true, "net_moment_μB_per_formula_unit": 4.0, "formation_energy_with_spin_orbit_eV_per_atom": -1.238, "band_gap_with_spin_orbit_eV": 0.29, "dimensions_of_bonding": 3, "is_polar": false, "nearest_neighbours_Å": {"Li–S": 2.41, "Pu–S": 2.71, "Tl–S": 3.26}, "neighbours": {"Li": "4 S (1 at 2.41, 2 at 2.42 and 1 at 2.47 Å), 2 Li at 2.82 Å, 2 Pu at 3.41 Å and 1 Tl at 3.45 Å [LiS₄ tetrahedron, angles 103 to 116°]", "Tl": "7 S at 3.26 to 3.48 Å and 1 Li at 3.45 Å", "Pu": "6 S at 2.71 Å [PuS₆ octahedron, angles 82 to 98°]", "S1": "3 Li (2 at 2.42 and 1 at 2.47 Å), 1 Pu at 2.71 Å and 3 Tl (2 at 3.26 and 1 at 3.27 Å)", "S2": "1 Li at 2.41 Å, 2 Pu at 2.71 Å and 4 Tl (2 at 3.40 and 2 at 3.48 Å)"}, "shortest_distances_of_other_pairs_Å": {"Tl–Tl": 3.9, "Tl–Pu": 3.93}, "lowest_mixture_of_other_formulas": [{"formula": "Tl4PuS4", "space_group": "C2/m", "share_of_atoms": 0.48, "formation_energy_eV_per_atom": -0.956, "structure_is_from": "Alexandria"}, {"formula": "Li2S", "space_group": "Fm-3m", "share_of_atoms": 0.333, "formation_energy_eV_per_atom": -1.511, "structure_is_from": "the Materials Project"}, {"formula": "Pu3S5", "space_group": "Pnma", "share_of_atoms": 0.107, "formation_energy_eV_per_atom": -2.052, "structure_is_by_analogy": true}, {"formula": "TlPu2S6", "space_group": "Immm", "share_of_atoms": 0.08, "formation_energy_eV_per_atom": -1.36, "structure_is_by_analogy": true}], "energy_above_that_mixture_meV_per_atom": 27}, "structure": {"cell": {"a": 14.76, "b": 4.098, "c": 7.407, "beta": 110.7}, "sites": [["Li", "4i", 0.3177, 0, 0.0124], ["Tl", "4i", 0.1399, 0, 0.5599], ["Pu", "2a", 0, 0, 0], ["S", "4i", 0.1957, 0, 0.1703], ["S", "4i", 0.4842, 0, 0.227]], "relaxed_in": "r²SCAN", "before_relaxation": {"source": "a calculated one from the Alexandria database", "space_group": "C2/m", "cell": {"a": 14.774, "b": 4.1, "c": 7.429, "beta": 110.59}, "sites": [["Li", "4i", 0.3174, 0, 0.0103], ["Tl", "4i", 0.1405, 0, 0.563], ["Pu", "2a", 0, 0, 0], ["S", "4i", 0.1954, 0, 0.1706], ["S", "4i", 0.4848, 0, 0.2243]]}}, "notes_on_the_results": {"notes": ["Through its 4 S, Li shares edges with 2 Li, 3 Tl and 2 Pu, and corners with 2 Li (Li–S–Li 115°), 7 Tl and 1 Pu. Through its 7 S, Tl shares faces with 3 Tl and 1 Pu, edges with 3 Li, 4 Tl and 1 Pu, and corners with 7 Li and 6 Pu. Through its 6 S, Pu shares faces with 2 Tl, edges with 4 Li, 2 Tl and 2 Pu, and corners with 2 Li and 12 Tl.", "The formation energy is relative to bcc Li, hcp Tl, distorted δ-Pu (not its usual form, antiferromagnetic in r²SCAN, unlike the real metal) and orthorhombic S₈.", "The band gap is indirect, from the zone-boundary point k = (1, 0, 0) to a point near k = (0.97, 0.47, −0.5). Both edges of the gap belong to the majority spin. The least direct gap within one spin lies at a point near k = (0.78, 0.11, 0.04). r²SCAN puts the filled 5f levels of plutonium too high and the empty ones too low, so the real gap may be much wider than r²SCAN's. Here k is in the reciprocal axes of the conventional cell.", "Spin–orbit coupling changes the gap by at most a third, and on average narrows the direct gaps by under a third of the least one, so the bands are taken not to be inverted by it."]}, "run_times": {"relaxation_and_ground_state": ["The learned potential PET-OMat, first guess at the structure, which DFT may not use (9 atoms): 11 s on 4 vCPUs (AMD EPYC).", "r²SCAN single point, 3 runs (9 atoms, spin-polarised): from 35 s (96 k-points, light settings) to 1.7 min (144 k-points, light settings) on 4 vCPUs (Intel Xeon), summing to 3.2 min.", "r²SCAN single point, 7 runs (spin-polarised): from 20 s (18 atoms, 48 k-points, light settings) to 3.5 min (36 atoms, 36 k-points, light settings) on 16 vCPUs, summing to 6.7 min.", "r²SCAN relaxation, 4 runs (spin-polarised): from 51 s (9 atoms, 240 k-points, 2 steps) to 76 s (18 atoms, 120 k-points, 2 steps) on 16 vCPUs, summing to 4.1 min.", "r²SCAN single point with band energies, 2 runs (9 atoms, 240 k-points, spin-polarised): 43 s (bands at 197 k-points) and 49 s (bands at 43 k-points) on 16 vCPUs.", "r²SCAN single point with band energies (9 atoms, 60 k-points, bands at 16 k-points, spin-polarised): 58 s on 4 vCPUs (Intel Xeon).", "r²SCAN+SOC single point with band energies, 2 runs (9 atoms, 60 k-points): 97 s (bands at 16 k-points) and 4.1 min (with a search for the band edges over many further k-points) on 16 vCPUs (Intel Xeon).", "Together these used 5.1 vCPU-hours."]}}